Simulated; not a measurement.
{"property": "core-level binding energies and their shifts (XPS)", "surface": "bare NiAl(110)", "species": "SiH3Cl (chlorosilane), adsorbed whole. Its Si is bonded to 2 Ni of the surface; 2 of its H are each bonded to 1 Ni of the surface.", "structure_from": "r²SCAN+rVV10 in our DFT code relaxed it, after a search with a learned potential. It's the lowest structure found in which the adsorbate stays whole, but the search also met a lower product of a reaction. In that functional it lies at -1.31 eV from the clean slab and the free adsorbate.", "series": ["Core levels after adsorption of the chlorosilanes on bare NiAl(110), changing the number of Cl", "Core levels after adsorption of SiH3Cl on bare silicides and aluminides, changing the compound"], "slab": "The slab was cut from the bulk crystal, with 4 atomic layers. The lowest 2 are held at the bulk's places. Here its cell has 32 Ni, 32 Al, Si, 3 H and Cl in all, on 0.92 nm², which makes 1.08 of the added species per nm².", "definition": "A binding energy is the energy that takes one electron out of that atom's core shell, with the other electrons relaxed and the nuclei held, as in the main line of an X-ray photoelectron spectrum (XPS). It counts from the Fermi level. For a shift from a gas, the clean face's work function is added. A shift is this line less the other, so that a positive one is a higher binding energy. Its initial-state part is the change in the depth of the shell's Kohn–Sham level without a hole, and its final-state part is the rest, which is negative where the hole is better screened. Satellites, multiplets and vibrations are left out.", "method": "Plane-wave PAW DFT in VASP 6.6.1, in r²SCAN, RPBE and PBEsol, all on that one structure, with a cutoff of 450 eV, real-space projectors, Gaussian smearing of 0.15 eV, a Γ-centred 3×3 mesh, and the Coulomb kernel cut off across the vacuum. The PAW files are Ni, Al_GW, Si_GW, H and Cl_GW. Each energy is the difference of two self-consistent total energies, with and without the hole (ΔSCF). The hole is spherical and has no spin, and the rest of the core is frozen. The runs have no spin. The electron goes to the Fermi level. Our own classical correction, for a charge and its mirror image with the calculated dipole, takes out the repulsion of the hole's periodic images. Charges are Bader's, from critic2, and count the hole's own. They're only a rough guide to a shift, since a hole makes its atom's basin swell, and the border between two atoms of one element moves easily. So a species' gain of Bader electrons overstates what the hole draws from the slab, most of all where its atom is bonded to the surface. A bond here is a distance within about 0.4 Å of the sum of two covalent radii. For H that is 0.3 Å, but one of the species' that bridges to the surface stays bonded until it's about a fifth further off than in the free molecule.", "scale": "The calculation gives only differences, so each functional is made to match one measured line of each element, which no shift depends on: Si 2p3/2 at 107.1 eV in SiH4 gas (our estimate from the 107.3 eV that Ozaki et al., 2016 give for Si 2p, which we take for the doublet's centre); Cl 2p3/2 at 207.39 eV in HCl gas (as given by Beach, 1985); Ni 2p3/2 at 852.8 eV from the Fermi level in NiAl (as given by Hsu et al., 1988); Al 2p3/2 at 72.7 eV from the Fermi level in aluminium (as given by Preobrajenski et al., 2021).", "known_errors": "Our lab check was on faces of metals, clean and with atoms or small molecules. r²SCAN missed 19 measured shifts of the substrate's own top atoms by 0.07 eV on average, or 20% of their mean size (RPBE by 0.06 eV and PBEsol by 0.06 eV), and by 0.1 at most, and had the right sign in 15 of the 15 of 0.2 eV or more. It missed 34 binding energies by 0.20 eV on average, or 0.05% (RPBE by 0.26 eV and PBEsol by 0.27 eV), and by 0.7 at most. In a change of those from one species or surface to another it missed by 0.29 eV, or 23% of the changes' mean size. That met our own marks. It had no case like this one, with such a species on this sort of substrate, so these values' errors may be larger. The scale of Al is set in a metallic crystal, and carries over to other materials less well. On such scales r²SCAN's binding energies of gases were off from measurements by -0.1 to +0.1 eV for Sn, -1.2 to -0.3 eV for Ti, -1.1 to -0.3 eV for Cr, +0.3 to +0.4 eV for Fe and +0.2 to +0.9 eV for Co (at most 0.3%), and no other element was tested. A distance between such a line and another element's has that error too, and shifts between like compounds should be surer. On the molecules by which we chose the PAW files, r²SCAN's shifts differed on average from those of all-electron PySCF, whose whole core relaxes, by 0.18 eV for Si (7%; 6 molecules; 0.11 eV in the final-state part alone), 0.09 eV for Cl (3%; 7 molecules; 0.03 eV in the final-state part alone), 0.08 eV for Ni (8%; 3 molecules; 0.23 eV in the final-state part alone) and 0.15 eV for Al (6%; 6 molecules; 0.09 eV in the final-state part alone). In tests on Al, Cu or Ru, a line moved by 0.02 eV on average and 0.07 at most with the holes twice as far apart, at the same coverage (6 holes, in PBEsol); by 0.01 eV on average and 0.02 at most with a finer k-mesh (6 holes, in PBEsol); by 0.04 eV on average and 0.14 at most with a cutoff of 600 eV and exact projectors (6 holes, in r²SCAN). At the top of a tall species the holes' distance moved one by 0.11 eV. No thicker slab of a metal was tested. No shift of a surface species from a free molecule was checked against measurements, and such a one also has the error of the face's vacuum level. The lines are for this coverage, and include the field of the species in the other cells. In three PBEsol tests outside metals, a quarter of the coverage moved a line by 0.14 to 0.37 eV, or 14 to 27% of the species' change to the vacuum level. A line also depends on its structure: bonds 0.02 Å shorter moved one molecule's Hf 4f by 0.22 eV.", "doubts_on_the_structure": ["It counts as whole, but has 2 Si–H bonds stretched by over 18%, and so has gone part of the way to a reaction."], "substrate": {"about": "Its own lines are of a hole in a supercell of 128 atoms of the bulk crystal, at the slab's calculated lattice. The scales' crystals have lattices of their own, so even a pure metal's line can differ a little from the one that sets its scale.", "binding_energy_eV": {"Ni 2p3/2": {"r²SCAN": 852.87, "RPBE": 852.87, "PBEsol": 852.87}, "Al 2p3/2": {"r²SCAN": 72.42, "RPBE": 72.48, "PBEsol": 72.46}}, "clean_face's_work_function_eV": {"r²SCAN": 4.83, "RPBE": 4.62, "PBEsol": 4.81}, "work_function_with_the_species_in_r²SCAN_eV": 4.81}, "lines": [{"line": "Si 2p3/2", "atom": "Si1", "which_is": "Si in SiH3Cl, bonded to 3 H and Cl, and to 2 Ni of the surface", "atoms_like_it_with_itself": 1, "bond_lengths_ang": {"H": [1.48, 1.77, 1.79], "Cl": [2.1], "surface Ni": [2.27, 2.27]}, "height_over_the_clean_face's_outermost_heavy_atom_ang": 1.8, "binding_energy_eV": {"r²SCAN": 100.77, "RPBE": 100.76, "PBEsol": 100.77}, "shifts": [{"from": "free SiH3Cl's Si bonded to 3 H and Cl", "eV": {"r²SCAN": -2.45, "RPBE": -2.59, "PBEsol": -2.42}, "initial-state_part_in_r²SCAN_eV": 0.94, "final-state_part_in_r²SCAN_eV": -3.39}], "in_r²SCAN": {"bader_charge_without_and_with_the_hole_e": [1.91, 0.78], "species'_gain_of_bader_electrons_with_the_hole": 1.15, "correction_for_the_hole's_images_already_included_eV": -0.01}}, {"line": "Cl 2p3/2", "atom": "Cl2", "which_is": "Cl in SiH3Cl, bonded to Si", "atoms_like_it_with_itself": 1, "bond_lengths_ang": {"Si": [2.1]}, "height_over_the_clean_face's_outermost_heavy_atom_ang": 3.0, "binding_energy_eV": {"r²SCAN": 199.03, "RPBE": 199.04, "PBEsol": 199.05}, "shifts": [{"from": "free SiH3Cl's Cl bonded to Si", "eV": {"r²SCAN": -2.41, "RPBE": -2.56, "PBEsol": -2.42}, "initial-state_part_in_r²SCAN_eV": 0.34, "final-state_part_in_r²SCAN_eV": -2.75}], "in_r²SCAN": {"bader_charge_without_and_with_the_hole_e": [-0.77, -0.08], "species'_gain_of_bader_electrons_with_the_hole": 0.7, "correction_for_the_hole's_images_already_included_eV": -0.08}}, {"line": "Ni 2p3/2", "atom": "Ni3", "which_is": "surface Ni bonded to H, 6 Al and 4 Ni, and to Si of the species", "atoms_like_it_with_itself": 2, "bond_lengths_ang": {"H": [1.53], "Al": [2.51, 2.53, 2.54, 2.54, 2.56, 2.57], "Ni": [2.8, 2.9, 2.93, 2.96], "species Si": [2.27]}, "height_over_the_clean_face's_outermost_heavy_atom_ang": 0.1, "binding_energy_eV": {"r²SCAN": 853.41, "RPBE": 853.37, "PBEsol": 853.35}, "shifts": [{"from": "the substrate's own line", "eV": {"r²SCAN": 0.54, "RPBE": 0.49, "PBEsol": 0.48}, "initial-state_part_in_r²SCAN_eV": 0.57, "final-state_part_in_r²SCAN_eV": -0.03}], "in_r²SCAN": {"bader_charge_without_and_with_the_hole_e": [-1.35, -0.57], "correction_for_the_hole's_images_already_included_eV": 0.0}}], "agreement_of_the_functionals": {"shifts_whose_sign_they_agree_on": 3, "shifts_whose_sign_they_disagree_on": 0, "their_mean_span": "0.13 eV, or 7% of the shifts' mean size"}, "clean_face's_top_atoms'_binding_energies_in_r²SCAN_eV": ["Ni bonded to 6 Al and 4 Ni, 0.2 Å deep: 852.50", "Ni bonded to 8 Al and 6 Ni, 2.1 Å deep: 852.83"], "structure": {"about": "In Å, with z along the outward normal. The atoms with lines are numbered, and the rest of the species and the slab's nearest atoms follow.", "cell_ang": [[11.43, 0.0, 0.0], [-5.715, 8.082, 0.0], [0.0, 0.0, 20.0]], "atoms": ["Si1 0.00 0.00 0.00", "Cl2 -0.06 -1.72 1.20", "Ni3 1.40 -0.03 -1.78", "H 1.75 -0.03 -0.29", "H -1.76 0.08 -0.30", "H 0.03 1.09 1.00", "Ni -1.40 0.01 -1.79", "Al 2.89 -2.05 -1.85", "Al 2.87 2.03 -1.87", "Al 0.00 0.00 -3.90", "Al 0.00 -2.14 -1.88", "Al 2.84 0.00 -3.90", "Al 0.01 2.12 -1.92", "Al -2.88 2.04 -1.86", "Al -2.88 -2.04 -1.86", "Ni 1.43 -2.00 -3.92", "Ni 4.33 0.00 -2.04", "Ni 1.43 2.00 -3.94", "Ni -4.32 0.00 -2.04"]}, "run_times": ["the ground state of a slab in VASP, in PBEsol and then RPBE and then r²SCAN (69 atoms): 952 s on 16 vCPUs (AMD EPYC).", "a core hole of a slab in VASP, in PBEsol and then RPBE and then r²SCAN, 3 runs (69 atoms): 737 to 918 s each on 16 vCPUs (AMD EPYC, Intel Xeon)."]}